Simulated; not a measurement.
{"formula": "Ba2SiO4", "space_group": "Pnma", "property": "surface energy and band edges", "of": {"face": "(1 0 1)", "termination": "2 O, with Ba at 0.20 Å beneath it as cut"}, "method": {"name": "r²SCAN on a slab, with HSE06 for the band edges that are marked so", "program": "dft", "known_error": "In our tests on ten faces, ionisation energies were on average 0.4 eV off in HSE06 and 0.8 in r²SCAN, and up to 1.1 and 1.7 too low (MgO), and seven faces' affinities 0.3 and 0.4 eV off on average, and up to 0.9 and 1.2; the surface energy is untested."}, "notes": ["The band edges are the crystal's own, and leave out the face's states in the gap.", "The cut breaks 29.8 Ba–O (2.70 to 3.23 Å) bonds per nm², for the two new faces together.", "The slab is bare and stoichiometric. A learned potential (PET-OMat) chose its cut and starting positions, from which r²SCAN relaxed it, with its middle held. A reconstruction may have been missed.", "The remaining notes are on the crystal's structure and ground state.", "The gap in r²SCAN is typically 20 to 30% too narrow, by our tests."], "caution": "Some of these results are doubtful; see the notes after them.", "values": {"surface_energy_J_per_m2": 0.84, "ionisation_energy_eV": 5.12, "electron_affinity_eV": -0.28, "ionisation_energy_hse06_eV": 5.84, "electron_affinity_hse06_eV": -0.58, "gap_at_face_eV": 3.02, "filled_surface_states_above_valence_top_eV": 0.67, "empty_surface_states_below_conduction_bottom_eV": 1.71, "tensile_surface_stress_averaged_over_directions_N_per_m": 0.1, "outer_atoms_move_out_from_slab_middle_A": {"O": -0.21}}, "structure": {"cell": {"a": 7.521, "b": 5.802, "c": 10.257}, "sites": [["Ba", "4c", 0.0086, 0.25, 0.1943], ["Ba", "4c", 0.339, 0.25, 0.9155], ["Si", "4c", 0.272, 0.25, 0.5794], ["O", "4c", 0.1941, 0.25, 0.4291], ["O", "4c", 0.4885, 0.25, 0.584], ["O", "8d", 0.1928, 0.0189, 0.6498]], "relaxed_in": "r²SCAN", "starting_structure": "a guess, made by putting other elements into another crystal's structure, and relaxing or resizing it with learned potentials", "slab": {"atoms": 84, "thickness_A": 18.2, "surface_cell": {"a": 5.8, "b": 12.72, "gamma": 90.0}}}, "ground_state": {"method": "r²SCAN", "program": "dft", "energy_above_hull_meV_per_atom": 0, "magnetic_order": "none"}, "notes_on_the_results": {"notes": ["The lowest of the face's empty states lies only 1.42 eV under the vacuum level, and so may reach well outside the face.", "The remaining notes are on the crystal's structure and ground state.", "The crystal's relaxation began in space group P2_1/c with 28 atoms in the primitive cell, and ended within 0.03 Å of the higher symmetry of space group Pnma."]}, "run_times": {"this_property": ["The learned potential PET-OMat, first guess at the structure, which DFT may not use (28 atoms): 15 s on 4 vCPUs (AMD EPYC).", "The learned potential PET-OMat, screening and relaxations of candidate slabs, 3 runs (at most 128 atoms): from 2.2 min (1 face) to 9.2 min (13 faces) on 16 vCPUs (Intel Xeon), summing to 16 min.", "r²SCAN relaxation in a fixed cell, 6 runs (cell with vacuum): from 19 s (28 atoms, 9 k-points, 6 steps) to 49 s (84 atoms, 6 k-points, 6 steps) on 16 vCPUs (AMD EPYC), summing to 3.6 min.", "r²SCAN single point, 5 runs (28 atoms): from 24 s (36 k-points) to 42 s (12 k-points, cell with vacuum) on 4 vCPUs (AMD EPYC), summing to 2.5 min.", "r²SCAN single point, 7 runs (cell with vacuum): from 12 s (56 atoms, 3 k-points) to 48 s (84 atoms, 8 k-points) on 16 vCPUs (AMD EPYC), summing to 3.4 min.", "r²SCAN single point with band energies, 3 runs (bands at 22 k-points, cell with vacuum): from 76 s (56 atoms, 12 k-points) to 2.1 min (84 atoms, 8 k-points) on 16 vCPUs (AMD EPYC), summing to 5.3 min.", "r²SCAN single point with band energies (28 atoms, 18 k-points, bands at 1 k-point): 13 s on 4 vCPUs (AMD EPYC).", "HSE06 single point with band energies (28 atoms, 18 k-points, bands at 1 k-point): 21 s on 16 vCPUs (AMD EPYC).", "HSE06 single point, 3 runs (cell with vacuum): from 32 s (28 atoms, 6 k-points) to 1.7 min (56 atoms, 6 k-points) on 16 vCPUs (AMD EPYC), summing to 3.4 min.", "Together these used 8.7 vCPU-hours.", "These runs were for 3 cuts of its faces together."]}}